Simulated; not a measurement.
{"formula": "BaTa2F11", "space_group": "Ibam", "property": "magnetic ground state among collinear orders", "method": {"name": "r²SCAN", "program": "dft", "known_error": "On oxides and halides that come out as metals without a U in our tests, it told rightly whether a magnet has a net moment or is an antiferromagnet in 25 of 44, and gave moments to 32 of 38 that have no magnetic order. Its competing phases and elements may have used any of our builds. Put on one zero, their energies agreed within 0.13 meV per atom in nine of ten, but about one magnetic run in fifty ended in another state."}, "notes": ["The moments are spins alone, and a site's is that within a sphere whose radius is about 0.4 of its atom's shortest bond.", "The values with spin–orbit coupling rest on a further run, with no atom moved and the spins started along c. All the others leave it out.", "The polarisation is averaged over about 0.1 eV.", "Without a U, r²SCAN can turn an insulating oxide or halide with moments into a metal.", "r²SCAN can give a metal moments that are too large, or that the real one lacks, and can choose the wrong order."], "caution": "Some of these results are doubtful; see the notes after them.", "structure": {"cell": {"a": 7.677, "b": 10.112, "c": 12.161}, "sites": [["Ba", "4a", 0, 0, 0.25], ["Ta", "8j", 0.1288, 0.3211, 0], ["F", "4d", 0.5, 0, 0], ["F", "8j", 0.1387, 0.7165, 0], ["F", "16k", 0.0943, 0.197, 0.1199], ["F", "16k", 0.2472, 0.0765, 0.3897]], "relaxed_in": "r²SCAN", "starting_structure": "a calculated one from the Alexandria database"}, "values": {"magnetic_order": "ferromagnetic", "kind_of_order_is_decided_in_this_method": false, "net_moment_μB_per_formula_unit": 1.0, "magnetisation_T": 0.049, "site_moments_μB": {"Ta": 0.2}, "spin_polarisation_at_fermi_level_percent": 100, "whole_band_gap_of_the_insulating_spin_eV": 6.5, "with_spin_orbit": {"sizes_of_spin_moments_μB": {"Ta": 0.19}, "net_spin_moment_μB_per_formula_unit": 0.95}, "without_it_on_the_same_k_points": {"sizes_of_spin_moments_μB": {"Ta": 0.2}, "net_spin_moment_μB_per_formula_unit": 1.0}, "list_of_orders": [{"order": "parallel spins", "energy_meV_per_magnetic_atom": 0}, {"order": "spins opposed in none of the Ta–Ta pairs at 4.10 Å, none at 4.12 Å and all at 6.39 Å", "energy_meV_per_magnetic_atom": 0.0}, {"order": "spins opposed in all of the Ta–Ta pairs at 4.10 Å, none at 4.12 Å and none at 6.39 Å", "energy_meV_per_magnetic_atom": 8.1}, {"order": "spins opposed in all of the Ta–Ta pairs at 4.10 Å, none at 4.12 Å and all at 6.39 Å", "energy_meV_per_magnetic_atom": 8.2}, {"order": "spins opposed in all of the Ta–Ta pairs at 4.10 Å, all at 4.12 Å and none at 6.39 Å", "energy_meV_per_magnetic_atom": 69}]}, "ground_state": {"method": "r²SCAN", "program": "dft", "energy_above_hull_meV_per_atom": 81}, "notes_on_the_results": {"notes": ["By their coarse meshes of k-points, the list's energies can be several meV off.", "The magnetic order is undecided, since the lowest states are too close to rank with confidence. One of them has opposed spins and no net moment, and the values are for another. The pairs that F bridges at over 140° are Ta–F–Ta at 4.10 Å (160°) and 4.12 Å (180°).", "This is the lowest state found from ten collinear starts. The list's distances and energies, per Ta, are from rougher runs with fewer k-points, on the structure relaxed from parallel spins. With the full k-points, and relaxed only where that promised a gain, the best other state lies 0.1 meV per Ta higher. The list leaves out further states, from +29 up.", "It is a half-metal, with its gap in the minority spin."]}}